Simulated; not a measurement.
{"formula": "Ag9AlS6", "space_group": "P1", "property": "band gap under pressure", "method": {"name": "r²SCAN, from cells of slightly less and more volume with the shape and atoms relaxed, at 0 K", "program": "dft", "known_error": "In our tests of r²SCAN on nine mostly stiff crystals without moments, the gap's dE/d ln V was on average 1.0 eV from the measured one and its dE/dP 7 meV per GPa, though a soft crystal's error per GPa can be many times that."}, "notes": ["The remaining notes are on the crystal's structure and ground state.", "r²SCAN puts Cu's and Ag's filled d levels too high, so such a compound's gap is typically 0.6 to 1.1 eV too narrow, and can close."], "caution": "Some of these results are doubtful; see the notes after them.", "values": {"gap_slope_with_pressure_meV_per_GPa": 3.2, "gap_slope_with_log_volume_eV": -0.2, "least_direct_gap_slope_with_log_volume_eV": -0.1, "hydrostatic_bulk_modulus_GPa": 63.1}, "structure": {"cell": {"a": 7.56, "b": 7.598, "c": 7.664, "alpha": 90.14, "beta": 119.59, "gamma": 119.65}, "sites": [["Ag", "1a", 0, 0, 0], ["Ag", "1a", 0.0237, 0.8028, 0.3918], ["Ag", "1a", 0.2794, 0.2577, 0.4509], ["Ag", "1a", 0.3288, 0.0399, 0.8709], ["Ag", "1a", 0.4788, 0.4984, 1.0019], ["Ag", "1a", 0.5169, 0.0165, 0.4621], ["Ag", "1a", 0.6052, 0.6569, 0.4301], ["Ag", "1a", 0.6902, 0.9616, 0.1507], ["Ag", "1a", 0.9335, 0.3854, 0.4745], ["Al", "1a", 0.9464, 0.496, 0.9588], ["S", "1a", 0.1761, 0.6103, 0.3173], ["S", "1a", 0.205, 0.6384, 0.8561], ["S", "1a", 0.4655, 0.2683, 0.2385], ["S", "1a", 0.6897, 0.6007, 0.8124], ["S", "1a", 0.7141, 0.1358, 0.8585], ["S", "1a", 0.9709, 0.0462, 0.5458]], "relaxed_in": "r²SCAN", "starting_structure": "a calculated one from the Alexandria database"}, "ground_state": {"method": "r²SCAN", "program": "dft", "energy_above_hull_meV_per_atom": 1, "band_gap_eV": 0.47, "magnetic_order": "none"}, "notes_on_the_results": {"notes": ["With 2% less and more volume (steps of 0.02 in ln V), and the shape and atoms relaxed, the pressure changes by +1.33 and −1.19 GPa, which is a bulk modulus of 63.1 GPa. Each 1% of volume changes a by 0.37%, b by 0.35% and c by 0.44%, and the angles too.", "The r²SCAN gap changes by +6 meV when squeezed and by −2 meV when stretched, so dE/d ln V is −0.20 eV and dE/dP is 3.2 meV per GPa. The two sides differ, so that slope is rough.", "The least direct gap changes by +4 meV when squeezed and by +1 meV when stretched, so its dE/d ln V is −0.10 eV and its dE/dP is 1.6 meV per GPa. The two sides differ, so that slope is rough.", "A slope of under 1 eV in the volume is within the method's error, so even its sign is unsure."]}, "run_times": {"this_property": ["r²SCAN relaxation in a fixed cell, 11 runs (16 atoms, 5×5×5 k-mesh): from 29 s (1 step) to 87 s (7 steps) on 16 vCPUs (AMD EPYC), summing to 13 min.", "r²SCAN single point with band energies, 3 runs (16 atoms, 4×4×4 k-mesh, bands at 37 k-points): 16 to 21 s each on 16 vCPUs (AMD EPYC), summing to 54 s.", "Together these used 3.7 vCPU-hours."]}}